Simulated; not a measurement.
{"formula": "MgHgSe2", "space_group": "Pmn2_1", "property": "piezoelectric response", "method": {"name": "r²SCAN+rVV10, from the Berry phases and stresses of strained cells, the Born charges and the vibrations at Γ, at 0 K, with the response to a field in r²SCAN", "program": "dft", "known_error": "In our tests of r²SCAN on three crystals like wurtzite, d₃₃ was 2 to 20% from the measured one, and a soft crystal's coefficients, or those whose electrons' and atoms' parts largely cancel, can be much further off."}, "notes": ["The coefficients are the independent ones of one domain, in Voigt's notation, with x along a and y in the plane of a and b. e is for a held strain, and d for a free crystal. Both change sign in the inverted crystal.", "The values leave out spin–orbit coupling.", "The remaining notes are on the crystal's structure and ground state.", "Without spin–orbit coupling, a narrow gap in r²SCAN+rVV10 of a compound of Sb, Te, Hg or Tl can be too wide as well as too narrow."], "caution": "Some of these results are doubtful; see the notes after them.", "structure": {"cell": {"a": 4.292, "b": 7.333, "c": 6.979}, "sites": [["Mg", "2a", 0, 0.0803, 0], ["Hg", "2a", 0, 0.4085, 0.4966], ["Se", "2a", 0, 0.0663, 0.3677], ["Se", "2a", 0, 0.4105, 0.8789]], "relaxed_in": "r²SCAN+rVV10", "starting_structure": "a calculated one from the Alexandria database"}, "values": {"largest_longitudinal_e_C_per_m2": 0.34, "largest_longitudinal_d_pC_per_N": 8.7, "largest_shear_d_pC_per_N": 19.2, "size_of_hydrostatic_d_pC_per_N": 1.0, "largest_longitudinal_g_mV_m_per_N": 73.5, "largest_thickness_coupling_k2_percent": 1.3, "largest_shear_thickness_coupling_k2_percent": 4.2, "largest_clamped_film_e31f_C_per_m2": 0.45, "largest_harvesting_figure_GPa": 1.8, "e_C_per_m2": {"e15": -0.24, "e24": -0.22, "e31": -0.29, "e32": -0.2, "e33": 0.34}, "d_pC_per_N": {"d15": -18.6, "d24": -19.2, "d31": -6.8, "d32": -2.9, "d33": 8.7}, "elastic_constants_GPa": {"C11": 73.3, "C12": 44.8, "C13": 39.2, "C22": 67.8, "C23": 35.0, "C33": 81.8, "C44": 11.3, "C55": 12.9, "C66": 13.7}}, "ground_state": {"method": "r²SCAN+rVV10", "program": "dft", "energy_above_hull_meV_per_atom": 35, "magnetic_order": "none"}, "notes_on_the_results": {"notes": ["The longitudinal e is largest in size along c, at +0.34 C/m². Of that, −0.74 comes from the electrons with the atoms held, and +1.08 from the atoms' shifts.", "A plate's most nearly longitudinal thickness vibration has a coupling k² of up to 1.3%, with the plate's normal along c. Along it, the static permittivity with the cell held is 12.8, and the stiffness against stretching is 82 GPa. A shear thickness vibration's k² is up to 4.2%, with the normal along (x, y, z) = (0.50, 0.00, 0.86). Its motion is along (x, y, z) = (0.90, 0.00, −0.43), with an e of 0.29 C/m² in size and a stiffness at zero field of 17.3 GPa. The static permittivity along that normal is 12.7.", "In a film that its substrate holds in the plane, the transverse coefficient e₃₁,f, which is the charge on its faces for a stretch in the plane, is up to 0.45 C/m² in size, with the film's normal along c. With that normal, e₃₁,f is −0.45 C/m² for a stretch along (x, y, z) = (1.00, 0.00, 0.00), against −0.35 for one across that. Of the −0.45, +0.71 comes from the electrons with the atoms held, and −1.16 from the atoms' shifts, to which the vibration at 143 cm⁻¹ (80% Se and 18% Hg, by kinetic energy) gives −0.62. The harvesting figure e₃₁,f²/ε is up to 1.8 GPa, with the normal along c, where the film's relative permittivity is 12.9.", "In size, the largest longitudinal d is 8.7 pC/N, along c. The largest voltage coefficient g of a plate with electrodes on its faces, which is d over the free crystal's permittivity, both along its normal, is 73.5 mV m/N, along c. The largest shear coefficient of any cut is 19.2 pC/N in size, with the field along b, and the shear in a plane that contains the field. The hydrostatic coefficient, which is the polarisation that an equal pressure on all sides gives, is 1.0 pC/N in size. For a field along the polar axis, in whichever sense gives the larger result, the least of the three principal strain coefficients is −6.8 pC/N.", "The lowest vibration at Γ, at 17 cm⁻¹, is too near zero to tell whether the crystal would distort."]}, "run_times": {"this_property": ["r²SCAN+rVV10 finite-difference Γ-point phonons with their ground state (8 atoms, 108 k-points): 78 s on 16 vCPUs (AMD EPYC).", "r²SCAN DFPT permittivity and Born charges with their ground state (8 atoms, 108 k-points, 256-point k-mesh for the density and further k-points of its own for the field's response): 64 s on 16 vCPUs (AMD EPYC).", "r²SCAN+rVV10 single point with Berry-phase polarisation, 7 runs (8 atoms, 462 k-points): 14 to 31 s each on 16 vCPUs (AMD EPYC), summing to 2.2 min.", "Together these used 73 vCPU-minutes."]}}